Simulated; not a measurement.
{"formula": "ZnScInS4", "space_group": "Imma", "property": "spin–orbit splittings at the band edges", "method": {"name": "r²SCAN with spin–orbit coupling", "program": "dft", "known_error": "In our tests on 11 semiconductors with no atom heavier than tellurium, r²SCAN's split-off energies were typically 5% under the measured ones (in Carrier and Wei, arXiv:cond-mat/0403409), while its gaps are usually too narrow, and its spin splittings have had only one test against measurement (Sakano et al., arXiv:1205.3005)."}, "notes": ["The bands, and so the gap, were made self-consistent with spin–orbit coupling, with no atom moved.", "The crystal has an inversion, which with time reversal keeps every level twofold, so no band's spins are split.", "The remaining notes are on the crystal's structure and ground state.", "The gap in r²SCAN is typically 20 to 30% too narrow, by our tests."], "values": {"r²SCAN_gap_without_the_coupling_eV": 1.67, "r²SCAN_gap_with_the_coupling_eV": 1.66, "valence_top_at": "Γ", "conduction_bottom_at": "Γ", "valence_spin_splitting_meV": 0, "valence_spin_splitting_coefficient_α_eV_Å": 0, "conduction_spin_splitting_meV": 0, "conduction_spin_splitting_coefficient_α_eV_Å": 0}, "structure": {"cell": {"a": 7.419, "b": 7.496, "c": 10.636}, "sites": [["Zn", "4e", 0, 0.25, 0.6273], ["Sc", "4c", 0.25, 0.25, 0.25], ["In", "4a", 0, 0, 0], ["S", "8h", 0, 0.0109, 0.2492], ["S", "8i", 0.2438, 0.25, 0.0062]], "relaxed_in": "r²SCAN", "starting_structure": "a calculated one from the Alexandria database"}, "ground_state": {"method": "r²SCAN", "program": "dft", "energy_above_hull_meV_per_atom": 20, "magnetic_order": "none"}, "notes_on_the_results": {"notes": ["Without the coupling, the conduction edge at Γ has three levels within 245 meV. With it, the second pair of levels there lies 198 meV higher than the first, and the third 247 meV higher. The closest fit to one threefold level has a split-off energy of 18 meV. That doesn't count as a value, since unrelated levels can fit so small an energy by chance.", "Without the coupling, the valence edge isn't a threefold level that lies clear of the other bands, so it gets no split-off energy."]}, "run_times": {"this_property": ["r²SCAN+SOC single point with band energies (14 atoms, 3×3×3 k-mesh, with a search for the band edges over many further k-points): 6 s on 16 vCPUs (AMD EPYC)."]}}